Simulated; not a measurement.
{"formula": "Ca2Ag2Sn", "space_group": "C2/c", "property": "Bader charges", "method": {"name": "r²SCAN, with Bader's analysis of the density", "program": "our DFT code", "known_error": "In our tests on over 100 crystals, our DFT code's and VASP's mean charges of an element differed by 0.01 e in the median, and by about 0.3 e at most, in perchlorates, where our DFT code's match a calculation with all the electrons."}, "notes": ["A Bader charge is not an oxidation state: in a salt it's usually smaller, and in an alloy it also counts how the atoms share the space.", "Our own script averages the atoms' charges, and gives any maximum of the density on a bond between two like atoms of a non-metal or metalloid to those atoms.", "Electrons between the atoms, as in an electride, count as an atom's unless the density has a maximum there.", "The values leave out spin–orbit coupling."], "values": {"mean_charges_e": {"Ca": 1.37, "Ag": -0.85, "Sn": -1.06}, "mean_basin_volumes_Å3": {"Ca": 15.2, "Ag": 28.1, "Sn": 37.0}}, "structure": {"cell": {"a": 10.312, "b": 5.849, "c": 8.526, "beta": 105.87}, "sites": [["Ca", "8f", 0.1536, 0.1446, 0.1501], ["Ag", "8f", 0.1333, 0.366, 0.4933], ["Sn", "4e", 0, 0.6914, 0.25]], "relaxed_in": "r²SCAN", "starting_structure": "a calculated one from the Open Quantum Materials Database"}, "ground_state": {"method": "r²SCAN", "program": "our DFT code", "energy_above_hull_meV_per_atom": 7, "magnetic_order": "none"}, "run_times": {"this_property": ["Our DFT code, r²SCAN single point with Bader charges (10 atoms, 405 k-points): 16 s on 16 vCPUs (AMD EPYC)."]}}